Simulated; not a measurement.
{"what": "Modifying a surface, as before an etch: added Cl, on W(110), with half a layer of O in threefold hollows (2×1)", "coverage": "16 Cl atoms in the cell, which is 14.2 per nm², or 1 for each (1×1) cell of the unreconstructed face", "series": "The coverage changes, through 4, 8, 12 and 16 in the cell.", "method": "Plane-wave PAW DFT in our DFT code, with a smooth cutoff centred on 570 eV, a Γ-centred 3×3 mesh, a dipole correction, and Gaussian smearing of 0.2 eV, extrapolated to zero. Slabs and gases were relaxed in r²SCAN+rVV10. RPBE and rev-vdW-DF2 are single points on the r²SCAN+rVV10 structures and lattice, and of those only rev-vdW-DF2 has dispersion. The cell keeps the untreated lattice, so a modified layer can be strained. Energies have no zero-point, thermal or spin–orbit terms, and none is a barrier. Each slab's energy had a search for lower electronic states, spin-polarised ones included. Each gas is the lowest of a few shapes, in each functional's own lowest spin, which needn't be the measured ground state.", "starting_surface": "W₆₄O₈, over 113.1 Å². The slab was cut from the bulk crystal, with 4 atomic layers. The lowest 2 are held at the bulk's places.", "search": "Basin hopping with short anneals, on the learned potentials PET-MAD-XS and PET-MAD-S (1.6), which have no spin, tried 21,330 structures, with the added atoms on the surface, in its bonds and beneath it. From the lowest, 200 more were tried on another learned potential. In at least one round the lowest there didn't count, as part of its layer had come off or stood too high. The lowest structures on like materials, at a neighbouring coverage (after a further search) and with other added elements were also tried here, first on a learned potential. The surface's own atoms could move, but none was added or lost. A structure didn't count if a molecule had come off, if two like added atoms had bonded, if one lay among the held atoms, or if it stood over 6 Å above the starting top. DFT calculated 21 of them and relaxed 12, with PET-MAD-S choosing the optimiser's steps. DFT ranked them without spin, apart from the few that had a search for lower states, and then tried 19 of the others again with spin. The lowest in this cell needn't be the real surface's form, nor one that it can reach.", "known_errors": "This kind's check against measurements passed for structures, and missed for energies and levels. In r²SCAN+rVV10, 25 bond lengths of adatoms on metals, Si and Ge were off by a mean 1.3% (0.03 Å), and the commonest site was right in all 30 layers, though for I on Ni(100) the lowest structure was a rebuilt one, and not the measured overlayer. It overbound H, O, Cl and I on metals by a mean 12% of the bond to the free atom (0.41 eV in 14 cases, against a mark of 8%), and by 28% in the four with a halogen. On those 14, rev-vdW-DF2 erred by 12% and RPBE by 5%. They take the lowest calculated coverage, which can be below the measured one. In r²SCAN+rVV10, eight changes of a work function, ionisation energy or electron affinity were off by a mean 38% (0.51 eV, against a mark of 25%), and 11 of 12 measured signs were right. The largest error was 87% (2.6 eV), for O on diamond, where the search found a rebuilt layer that the real surface needn't have. Against nine measured enthalpies of reactions among main-group gases, the bare electronic energies were off by a mean 2% (0.16 eV) in r²SCAN+rVV10, 8% in RPBE, 5% in rev-vdW-DF2 and 2% in HSE06. Against four of tungsten's fluorides, which also lack spin–orbit coupling, r²SCAN+rVV10 overbound by a mean 7% (0.9 eV). Removal energies haven't been checked against measurements, and aren't etch rates. They can jump by several eV between coverages, with how well the hole heals. Of about 1,600 whose remaining atoms another calculation also reached, a fifth were over 10% lower with the rest in its lowest known form. RPBE's removal energies can be far below the others'. In one test each on Si, TiN and HfO₂, relaxing the slabs in RPBE at its own volume raised them by 1, 5 and 19% (up to 0.65 eV), which closed under a fifth of that difference. A second search, twice as hard and from another seed, ended over 0.05 eV a cell above or below the first in 3 of 78 plain overlayers, and in 33 of 76 rebuilt layers. Those 33 differed by a median 3% of the mean reaction energy (0.04 eV), and four by over 10%. On the same structures and one k-point, VASP differed from our DFT code by a mean 0.7% in both 173 reaction energies (0.01 eV) and 100 removal energies (0.03 eV). Lower structures can still have been missed. A rebuilt layer's shift of levels depends on the structure that its search ended in, which all the methods share. In 76 such layers a second search moved it by a mean 22% (0.24 eV) in r²SCAN+rVV10, and by up to 2 eV, with a change of sign. It moved 78 plain overlayers' shifts by a mean 4%, and seven of those by 0.05 to 0.5 eV.", "lowest_structure_in_r²SCAN+rVV10": "Back bonds broken in the cell: 19. Added atoms that lie beneath a neighbour: 4. The starting surface's adsorbed O counts among its own atoms, so an O's hop to another site also breaks back bonds. Atoms other than H, N, O, S and halogens that lie over 1.2 Å from the starting places that they best match: 3 W (up to 5.9 Å; 3 lifted by over 1.5 Å, and at most 5.5). New bonds among the surface's own atoms: 7 W–O.", "reaction_energies_eV (negative is downhill)": [{"reaction": "1/2 Cl₂(g) → Cl(surface)", "mean_from_the_starting_surface": {"r²SCAN+rVV10": -1.58, "RPBE": -1.01, "rev-vdW-DF2": -1.41}, "methods_on_its_sign": "they agree", "mean_from_12_to_16_in_the_cell": {"r²SCAN+rVV10": -1.03, "RPBE": -0.77, "rev-vdW-DF2": -0.92}}, {"reaction": "Cl(g) → Cl(surface)", "mean_from_the_starting_surface": {"r²SCAN+rVV10": -2.89, "RPBE": -2.3, "rev-vdW-DF2": -2.82}, "methods_on_its_sign": "they agree"}, {"reaction": "HCl(g) → Cl(surface) + 1/2 H₂(g)", "mean_from_the_starting_surface": {"r²SCAN+rVV10": -0.62, "RPBE": -0.1, "rev-vdW-DF2": -0.55}, "methods_on_its_sign": "they agree"}], "taking_off_an_atom": {"about": "The energy to take one atom of the surface into the gas, alone or with ligands from within 5 Å. PET-MAD-S ranked up to 12 unlike atoms that have enough within that reach, mostly with only their own and the nearest others, and DFT relaxed what the easiest of those left behind. That had no further search, so each value is an upper bound on its reaction's energy in this cell. A lone atom was taken from a modified site. Bonds and moves are net changes, since a like atom can drop into the hole. Only these products were tried.", "from_this_surface": [{"leaves_as": "WCl₃(g)", "its_unpaired_electrons_in_r²SCAN+rVV10": 3, "energy_eV": {"r²SCAN+rVV10": 2.57, "RPBE": 1.58, "rev-vdW-DF2": 2.8}, "methods_on_the_sign": "they agree", "bonds_cut": {"W–W": 1, "W–Cl": 3}, "its_ligands": "It had 3 of its 3 ligands already.", "atoms_tried": 3, "largest_move_of_the_rest_Å": 0.57}, {"leaves_as": "WO₂Cl₂(g)", "its_unpaired_electrons_in_r²SCAN+rVV10": 0, "energy_eV": {"r²SCAN+rVV10": 1.79, "RPBE": -0.7, "rev-vdW-DF2": 1.26}, "methods_on_the_sign": "they disagree, though the two with dispersion agree", "bonds_cut": {"W–Cl": 2, "W–O": 4}, "net_bonds_gained_by_the_rest": {"W–Cl": 2}, "its_ligands": "It had 4 of its 4 ligands already.", "atoms_tried": 3, "largest_move_of_the_rest_Å": 2.73}, {"leaves_as": "WOCl₄(g)", "its_unpaired_electrons_in_r²SCAN+rVV10": 0, "energy_eV": {"r²SCAN+rVV10": 2.17, "RPBE": -0.11, "rev-vdW-DF2": 1.76}, "methods_on_the_sign": "they disagree, though the two with dispersion agree", "bonds_cut": {"W–W": 1, "W–Cl": 3, "W–O": 3}, "its_ligands": "It had 4 of its 5 ligands, and took 1 from other atoms.", "atoms_tried": 3, "largest_move_of_the_rest_Å": 1.64}], "from_the_starting_surface": [{"leaves_as": "W(g)", "its_unpaired_electrons_in_r²SCAN+rVV10": 6, "energy_eV": {"r²SCAN+rVV10": 9.83, "RPBE": 8.73, "rev-vdW-DF2": 10.1}, "methods_on_the_sign": "they agree", "bonds_cut": {"W–W": 6, "W–O": 1}, "atoms_tried": 2, "largest_move_of_the_rest_Å": 0.37}]}, "the_modified_layer": {"about": "All in r²SCAN+rVV10, as means over each group. For the surface's own atoms, two numbers are the values before and after the modification. Bonds are judged by distance. A back bond joins two of the starting surface's atoms, other than H and terminal groups, and counts as broken once it's 25% longer or another atom has gone into it. ICOHP (more negative for a stronger covalent bond, and not a bond energy) and the bond order ICOBI come from our DFT code's own, still provisional projection, and compare only between bonds of the same elements. Bader's charges are left out where their basins are in doubt. Löwdin's depend on the projection, and show only trends.", "added_atoms": [{"atoms": "7 Cl, bonded to 1 W", "height_over_those_Å": 0.99, "Bader_charge_e": -0.47, "Löwdin_charge_e": -0.21, "Cl–W": {"length_Å": 2.275, "range_Å": [2.24, 2.31], "ICOHP_eV": -5.18, "ICOBI": 0.93}}, {"atoms": "4 Cl, bonded to 3 W", "height_over_those_Å": 1.87, "Bader_charge_e": -0.55, "Löwdin_charge_e": -0.15, "Cl–W": {"length_Å": 2.538, "range_Å": [2.46, 2.64], "ICOHP_eV": -2.2, "ICOBI": 0.3}}, {"atoms": "3 Cl, bonded to 2 W, with at least one of those over 0.6 Å above it", "height_over_those_Å": -0.2, "Bader_charge_e": -0.52, "Löwdin_charge_e": -0.19, "Cl–W": {"length_Å": 2.449, "range_Å": [2.38, 2.51], "ICOHP_eV": -3.09, "ICOBI": 0.49}}, {"atoms": "1 Cl, bonded to 2 W", "height_over_those_Å": 1.53, "Bader_charge_e": -0.57, "Löwdin_charge_e": -0.19, "Cl–W": {"length_Å": 2.445, "range_Å": [2.37, 2.52], "ICOHP_eV": -3.0, "ICOBI": 0.43}}, {"atoms": "1 Cl, bonded to 3 W, with at least one of those over 0.6 Å above it", "height_over_those_Å": 0.58, "Bader_charge_e": -0.54, "Löwdin_charge_e": -0.18, "Cl–W": {"length_Å": 2.558, "range_Å": [2.51, 2.62], "ICOHP_eV": -2.17, "ICOBI": 0.3}}], "lowest_and_highest_added_atom_over_the_starting_top_Å": [-0.77, 5.69], "mean_distance_to_the_nearest_like_added_atom_Å": {"Cl": 3.17}, "the_surface's_atoms": [{"atoms": "9 W, bonded to 1 Cl of the added atoms", "rise_Å": 0.01, "Bader_charge_e": [0.46, 0.71], "change_of_Löwdin_charge_e": 0.09, "back_bonds_an_atom": {"before": 7.6, "kept": 7.0, "broken": 0.6, "new": {"W": 0.1, "O": 0.3}}, "kept_back_bonds": {"to": "O, W", "length_Å": [2.613, 2.631], "ICOHP_eV": [-2.64, -2.53], "ICOBI": [0.523, 0.502]}}, {"atoms": "2 W, bonded to 2 Cl of the added atoms", "rise_Å": 0.08, "Bader_charge_e": [0.38, 0.54], "change_of_Löwdin_charge_e": 0.02, "back_bonds_an_atom": {"before": 7.0, "kept": 6.0, "broken": 1.0}, "kept_back_bonds": {"to": "O, W", "length_Å": [2.657, 2.672], "ICOHP_eV": [-2.7, -2.61], "ICOBI": [0.585, 0.569]}}, {"atoms": "1 W, bonded to 3 Cl of the added atoms", "rise_Å": -0.23, "Bader_charge_e": [0.65, 0.56], "change_of_Löwdin_charge_e": -0.17, "back_bonds_an_atom": {"before": 8.0, "kept": 4.0, "broken": 4.0, "new": {"W": 1.0}}, "kept_back_bonds": {"to": "W", "length_Å": [2.767, 2.72], "ICOHP_eV": [-1.98, -2.61], "ICOBI": [0.445, 0.628]}}, {"atoms": "2 lifted W, bonded to 4 Cl of the added atoms", "rise_Å": 3.0, "Bader_charge_e": [0.51, 2.21], "change_of_Löwdin_charge_e": 0.76, "size_of_the_Hirshfeld_moment_μB": [0, 0.71], "back_bonds_an_atom": {"before": 7.5, "kept": 2.5, "broken": 5.0, "new": {"O": 1.0}}, "kept_back_bonds": {"to": "O, W", "length_Å": [2.487, 2.603], "ICOHP_eV": [-2.79, -2.3], "ICOBI": [0.453, 0.425]}}, {"atoms": "1 lifted W, bonded to 6 Cl of the added atoms", "rise_Å": 5.46, "Bader_charge_e": [0.38, 1.99], "change_of_Löwdin_charge_e": 0.67, "size_of_the_Hirshfeld_moment_μB": [0, 0.46], "back_bonds_an_atom": {"before": 7.0, "kept": 1.0, "broken": 6.0}, "kept_back_bonds": {"to": "W", "length_Å": [2.739, 2.649], "ICOHP_eV": [-2.39, -2.96], "ICOBI": [0.547, 0.951]}}], "broken_back_bonds_in_the_cell": 19, "the_cell's_net_and_summed_absolute_moments_μB": {"after": [1.18, 2.5]}}, "levels_eV": {"work_function_before_and_after": {"r²SCAN+rVV10": [5.13, 5.75], "RPBE": [4.84, 5.44], "rev-vdW-DF2": [5.27, 5.66]}, "its_change": {"r²SCAN+rVV10": 0.63, "RPBE": 0.6, "rev-vdW-DF2": 0.39}}, "other_structures": {"others_that_r²SCAN+rVV10_relaxed_to_within_0.01_to_0.2_eV_a_cell": 4, "some_with_other_sites_or_bonds (which needn't be the next lowest)": [{"r²SCAN+rVV10_energy_above_this_one_eV_a_cell": 0.3, "added_atoms": "5 Cl bonded to 1 W; 4 Cl bonded to 2 W; 4 Cl bonded to 3 W; 2 Cl bonded to 3 W, with at least one of those over 0.6 Å above it; 1 Cl bonded to 2 W, with at least one of those over 0.6 Å above it. Broken bonds of the surface's own: 24. New ones: 15."}]}, "structure": {"about": "Relaxed in r²SCAN+rVV10, in Cartesian Å, and without its 32 deepest atoms.", "cell": [[10.951, 0.0, 0.0], [-3.65, 10.325, 0.0], [0.0, 0.0, 27.0]], "added": ["Cl -0.63 10.10 15.55", "Cl -0.19 0.95 15.20", "Cl 7.58 8.10 15.14", "Cl 5.14 3.59 13.07", "Cl 8.13 4.69 13.00", "Cl 1.90 1.68 13.00", "Cl -1.20 8.08 12.87", "Cl 5.44 6.93 12.73", "Cl 7.06 9.72 12.15", "Cl 4.42 0.03 11.58", "Cl 2.24 6.17 10.67", "Cl 3.38 3.25 10.58", "Cl 8.81 1.69 10.56", "Cl 3.52 9.19 10.35", "Cl 7.73 6.62 10.27", "Cl 6.77 9.40 9.08"], "others": ["W -2.35 9.89 14.13", "W 6.26 5.06 11.77", "W -1.52 10.07 11.62", "O 6.75 3.98 10.32", "O 1.75 0.95 10.09", "O 5.00 5.70 10.09", "O -1.18 8.86 9.98", "O 0.44 3.51 9.90", "O -0.55 6.15 9.80", "O 5.85 1.66 9.78", "W 3.56 5.11 8.81", "W 7.33 2.67 8.77", "W 1.82 10.29 8.76", "W 1.82 2.55 8.71", "W 0.87 5.16 8.71", "W -0.06 7.79 8.69", "W 6.33 5.22 8.67", "W 2.51 7.68 8.67", "W -0.96 2.79 8.65", "W 9.06 5.26 8.63", "W -0.90 10.32 8.61", "W 4.54 2.54 8.54", "W 8.37 0.12 8.49", "O 6.04 7.08 7.81", "W 6.39 9.06 6.62", "W 4.51 6.48 6.58", "W 0.91 1.29 6.51", "W 3.61 9.06 6.50", "W 6.39 1.30 6.50", "W 5.46 3.89 6.49", "W -0.92 6.46 6.48", "W -1.80 9.06 6.46", "W 2.72 3.89 6.46", "W 1.81 6.44 6.45", "W 0.00 3.88 6.45", "W 0.90 9.03 6.45", "W 8.20 3.88 6.44", "W 3.66 1.30 6.44", "W 9.14 1.33 6.42", "W 7.35 6.42 6.40"]}, "second_search": {"method": "A random sample of series was searched again, twice as hard and from another seed, with the same DFT. The rest of this record is the first search's.", "lowest_structure_in_r²SCAN+rVV10": "Back bonds broken in the cell: 14. Added atoms that lie beneath a neighbour: 0. The starting surface's adsorbed O counts among its own atoms, so an O's hop to another site also breaks back bonds. Atoms other than H, N, O, S and halogens that lie over 1.2 Å from the starting places that they best match: 2 W (up to 5.0 Å; 2 lifted by over 1.5 Å, and at most 4.2).", "mean_energy_of 1/2 Cl₂(g) → Cl(surface), eV": {"r²SCAN+rVV10": -1.53, "RPBE": -0.96, "rev-vdW-DF2": -1.38}, "change_of_the_work_function_eV": {"r²SCAN+rVV10": 1.57, "RPBE": 1.58, "rev-vdW-DF2": 1.42}}, "run_times": ["r²SCAN+rVV10 relaxation of the starting surface in our DFT code, with other functionals' single points (72 atoms): 5,032 s on 16 vCPUs (Intel Xeon).", "r²SCAN+rVV10 relaxations of a gas in our DFT code, with other functionals' single points, 8 runs (1 to 6 atoms): 29 to 1,959 s each on 8 vCPUs (AMD EPYC, AMD EPYC 9755, Intel Xeon).", "relaxations with the treatment undone, on the learned potential PET-MAD-S (1.6): 14 s on 32 vCPUs (AMD EPYC).", "r²SCAN+rVV10 relaxations of the surfaces that products leave behind, in our DFT code, with other functionals' single points, 2 runs (71 to 83 atoms): 1,693 to 7,313 s each on 32 vCPUs (AMD EPYC, AMD EPYC 9755).", "basin hopping on the learned potentials PET-MAD-XS and PET-MAD-S (1.6), 5 runs (88 atoms): 2,004 to 3,875 s each on 16 vCPUs (AMD EPYC, Intel Xeon).", "random changes to structures, with no calculation, 2 runs: 6 s each on 4 vCPUs (AMD EPYC, Intel Xeon).", "relaxations with a learned potential, and not DFT, 6 runs (88 atoms): 1 to 33 s each on one shared H100.", "r²SCAN+rVV10 relaxations of a coverage's candidates in our DFT code, with other functionals' single points, 5 runs (88 atoms): 3,450 to 13,341 s each on 32 vCPUs (AMD EPYC, AMD EPYC 9755, Intel Xeon).", "a look for atoms to remove, on the learned potential PET-MAD-S (1.6): 62 s on 32 vCPUs (AMD EPYC 9755)."]}